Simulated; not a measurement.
{"molecule": "SiOCl", "what": "The cross section and rate for the ionisation of chlorooxosilicon by electrons, with its polarisability, in the gas", "formula": "ClOSi", "about": "Each species is calculated as one molecule in vacuum, in its lowest form found. Molecules are chosen to fill series, and some have never been made.", "series": ["The ions of MOCl, in the gas", "The ions of Si(O)X, in the gas", "The ions of SiOClₙ, in the gas"], "method": {"structure": "The lowest form found of the neutral, a doublet, from starts that the learned potential OrbMol-v2 proposed. It was relaxed in ωB97X-D3(BJ), in PySCF.", "cross_section": "The binary-encounter-Bethe (BEB) model of Kim and Rudd (Phys. Rev. A 50, 3954), a formula with no fitted constant, on the binding and kinetic energies of Hartree–Fock orbitals from PySCF 2.15.1. Those are in def2-TZVP. The level with the largest share (95%) of the orbital that ωB97X-D3(BJ)'s ion lacks is moved to ωB97M-V's vertical ionisation energy, as is any that lies above that, and the others keep Hartree–Fock's energies, which are often too deep. The rates depend strongly on those levels, so they're rougher than the peak. It's the total over all the ions that a collision gives, but leaves out excitation followed by autoionisation. Orbitals of like energies are listed together. Atoms beyond Ne have that basis uncontracted, and SBKJC core potentials, after Huo and Kim (Chem. Phys. Lett. 319, 576). Ionisation from those cores is left out.", "on_G₀W₀'s_levels": "The same sum, on ωB97X-D3(BJ)'s orbitals in that basis, with their binding energies from PySCF's G₀W₀ (density-fitted, by analytic continuation), and with no level moved. Each estimates a band of the photoelectron spectrum, without spin–orbit coupling, though beyond about 20 eV a real band often breaks up into satellites. Levels that DFT puts deeper than 40 eV only keep DFT's energies, and are marked so. A level's make-up is Löwdin's, in the free atoms' orbitals. Each spin has levels of its own, which only roughly stand for the ion's multiplets.", "dipole_and_polarisability": "ωB97M-V without its VV10 term, in PySCF, with all electrons in x2c-TZVPPall and diffuse functions. The polarisability is the electronic part alone, from the dipole in small static fields."}, "checks_against_measurements": ["On 13 measured peak cross sections of main-group molecules (etchants, CO2 and halides of Si, Ga, Ge and Sn), BEB on Hartree–Fock's levels is off by a mean of 1.54 Å² (20.6%), and it misses the limits that were set beforehand (20% in values, 50% in their differences, and 85% of those with the right sign). Its mean signed error is -9.8%, and its largest is 3.71 Å². Its differences between related molecules are 38% off, and 10 of the 11 that are clearly not zero have the right sign. On those 13, BEB on G₀W₀'s levels is off by 22.7%, and misses the limits too. On 7 more (alcohols, oxides of nitrogen and C2H2), which are too few to judge, the two are off by 12.5% and 20.6%, or 16.1% and 19.5% with a rough value for SiMe4.", "The rates, and the cross sections away from the peak, aren't checked.", "On 240 measured photoelectron bands up to 20 eV, of 50 small closed-shell molecules with no metal (matched in order), G₀W₀ is off by a mean of 0.24 eV (1.6%) and at most 1.0 eV, which passes the limit of 3% that was set beforehand. On 58 measured first bands of closed shells, many with heavy atoms, G₀W₀ is off by a mean of 0.15 eV (1.3%) and at most 0.5 eV, which passes the limit of 3% that was set beforehand. Radicals' aren't checked.", "On 16 measured polarisabilities (of hydrides, halides, three metallocenes and OsO4), ωB97M-V is off by a mean of 0.31 Å³ (3.6%), which passes the limit of 6% that was set beforehand, as do its trends. It had no case like this one, so this counts as unchecked."], "vertical_ionisation_energy_eV": {"ωB97M-V": 10.21, "PBE0-D3(BJ)": 10.35, "r²SCAN-D4": 10.3, "B2GP-PLYP-D3(BJ)": 10.14, "CCSD(T)": 10.07}, "Hartree–Fock_orbitals_[binding_eV,kinetic_eV,electrons]": [[11.3, 28.7, 1, "moved to the ionisation energy"], [12.5, 47.3, 1], [12.9, 47.5, 2], [13.3, 45.6, 1], [14.1, 31.1, 1], [14.4, 24.0, 2], [14.5, 41.9, 1], [14.8, 28.9, 1], [15.9, 48.8, 1], [17.5, 26.3, 1], [18.8, 24.7, 1], [31.0, 15.1, 2], [34.0, 70.6, 1], [34.9, 72.6, 1], [558.8, 794.6, 2]], "BEB_cross_section_Å²": {"12 eV": 0.122, "15 eV": 0.649, "20 eV": 2.27, "30 eV": 4.59, "50 eV": 6.53, "70 eV": 6.99, "100 eV": 6.86, "200 eV": 5.49, "500 eV": 3.23, "1000 eV": 1.96}, "its_peak": {"eV": 76, "Å²": 7.01}, "BEB_rate_coefficient_for_Maxwellian_electrons_m³_per_s": {"kT = 2 eV": {"value": 1e-16, "with_the_methods'_highest_and_lowest_ionisation_energies": [9.8e-17, 1.1e-16]}, "kT = 3 eV": {"value": 1e-15, "with_the_methods'_highest_and_lowest_ionisation_energies": [9.9e-16, 1e-15]}, "kT = 5 eV": {"value": 7.8e-15, "with_the_methods'_highest_and_lowest_ionisation_energies": [7.7e-15, 7.9e-15]}, "kT = 10 eV": {"value": 4.5e-14, "with_the_methods'_highest_and_lowest_ionisation_energies": [4.4e-14, 4.5e-14]}}, "on_G₀W₀'s_levels": {"G₀W₀_levels_[binding_eV,kinetic_eV,electrons,make-up]": [[10.4, 31.8, 1, "32% Si 3s, 26% O 2p"], [11.7, 48.5, 1, "71% O 2p"], [12.1, 49.0, 3, "71% O 2p"], [13.3, 46.4, 1, "56% O 2p, 26% Cl 3p"], [13.6, 28.3, 1, "72% Cl 3p"], [13.7, 24.0, 2, "78% Cl 3p"], [13.8, 26.7, 1, "69% Cl 3p"], [14.2, 49.1, 1, "61% O 2p, 21% Cl 3p"], [16.6, 24.3, 1, "53% Cl 3p, 21% Si 3s"], [17.2, 23.1, 1, "47% Cl 3p, 28% Si 3s"], [26.5, 16.4, 2, "81% Cl 3s"], [28.9, 70.3, 1, "74% O 2s"], [29.5, 72.0, 1, "75% O 2s"], [522.6, 793.9, 2, "100% O 1s", "DFT's"]], "BEB_cross_section_Å²": {"12 eV": 0.106, "15 eV": 0.923, "20 eV": 2.77, "30 eV": 5.28, "50 eV": 7.36, "70 eV": 7.8, "100 eV": 7.59, "200 eV": 6.01, "500 eV": 3.52, "1000 eV": 2.13}, "its_peak": {"eV": 74, "Å²": 7.81}, "BEB_rate_coefficient_for_Maxwellian_electrons_m³_per_s": {"kT = 2 eV": 1.3e-16, "kT = 3 eV": 1.3e-15, "kT = 5 eV": 9.4e-15, "kT = 10 eV": 5.2e-14}, "agreement": "Its first level, at 10.43 eV, is 2% above ωB97M-V's vertical ionisation energy. Its peak is 11% above that on Hartree–Fock's levels, and its rate at kT = 3 eV is 24% above theirs."}, "in_ωB97M-V": {"dipole_moment_D": 2.99, "mean_polarisability_Å³": 6.72}, "atoms_in_ωB97X-D3(BJ)_Å": "Si 0.000 0.000 0.000; O -1.428 -0.280 0.439; Cl 1.113 -1.187 -1.238", "run_times": ["ωB97X-D3(BJ) relaxations of a neutral species, with its vibrations, and its single points in four functionals and with spin–orbit coupling, and its ions at that structure, its Hartree–Fock orbitals and its dipole in small fields, in PySCF (3 atoms): 151 s on 4 vCPUs (AMD EPYC).", "ωB97X-D3(BJ) single points of a neutral and its cation, with the neutral's Hartree–Fock orbitals and G0W0 levels, in PySCF (3 atoms): 30 s on 4 vCPUs (AMD EPYC)."]}